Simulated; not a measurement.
{"material": "amorphous Mg₀.₆Nb₀.₄O₁.₆ on GaN", "family": "amorphous insulators on GaN and silicon carbide", "design": {"channel": "GaN", "host": "Mg", "guest": "Nb", "share": 0.4, "nitrogen": 0}, "what": "one cell of amorphous Mg₀.₆Nb₀.₄O₁.₆", "formula": "Mg27Nb18O72", "method": "Quenched from the melt with the learned potential PET-MAD, which also gave the vibrations, and relaxed with its cell in r²SCAN (our DFT code). The gap with vibrations is from one snapshot, so its difference from the gap at rest is noisy. A gap is at Γ. It passes over one filled level for every 20 anions, and up to as many empty ones that are spread over fewer than ten atoms. The optical permittivity is from r²SCAN in VASP.", "check_against_measurements": {"summary": "Barriers for holes were compared with 18 photoemission values from three groups, mostly of simple oxides on GaN. A change of insulator within one group's values was 0.63 eV off, against 1.03 eV for predicting no change, but among the metal oxides alone it was hardly better than predicting no change. Barriers for electrons failed the same check (1.6 eV off, no better than no change), and oxynitrides, the interface's own dipole and the other properties are unchecked.", "properties": {"barrier for holes": {"bar": "missed, with an error in a change of 0.63 eV, where 0.5 was allowed and predicting no change gives 1.03", "least_change_taken_as_resolved": "0.65 eV"}}, "failed": {"barrier for electrons": "an error in a change of 1.63 eV, against a bar of 0.50 and 1.60 for predicting no change"}}, "known_limit": "Against 12 measured cases on GaN and SiC, ten of this method's conduction edges were within about 0.8 eV, as often high as low. MgO's was about 3 eV too low, and that of an oxide of Al and Ti 1.5 eV too high. So a change in the barrier for electrons between insulators was no better than predicting none.", "caveats": ["By our own rule, a cell is partly crystallised if its cations' strongest Bragg peak is over half a perfect crystal's. Glassy ones have 0.15 to 0.4 of it, and some lie between.", "The hybrid's gaps of these glasses can miss those of real films by about 2 eV either way. Silica's is 9.9 eV against a measured 8.9 (Afanas'ev and Stesmans, 2000), and MgO's barriers on GaN are 2.3 eV for holes and 0.1 for electrons, against a measured 1.2 and 2.8 (Supardan and colleagues, 2019)."], "quench_ps": 14.7, "partly_crystallised": false, "density_g_cm3": 3.58, "optical_permittivity_zz": 3.312, "gap_ev": {"r2scan": 3.795, "hse06": 4.891, "dielectric_dependent_pbe0": 6.146, "dielectric_dependent_pbe0_with_vibrations": 6.009}, "cations": {"Mg": {"anions_around": 4.778, "median_bond_angstrom": 2.022}, "Nb": {"anions_around": 5.167, "median_bond_angstrom": 1.931}}, "largest_force_left_ev_angstrom": 0.037, "structure_from_learned_potential": {"lattice_angstrom": [[11.757, 0.0, 0.0], [0.0, 11.757, 0.0], [0.0, 0.0, 11.757]], "sites_fractional": [["O", 0.1248, 0.7647, 0.9831], ["Mg", 0.523, 0.4881, 0.8617], ["O", 0.5157, 0.9157, 0.8724], ["O", 0.6621, 0.7223, 0.536], ["Mg", 0.2888, 0.7388, 0.0212], ["O", 0.7701, 0.1806, 0.3775], ["Nb", 0.0577, 0.7443, 0.5592], ["Nb", 0.8881, 0.5112, 0.1216], ["Nb", 0.7499, 0.3912, 0.7043], ["O", 0.1531, 0.0186, 0.8633], ["O", 0.9973, 0.5706, 0.0096], ["Mg", 0.6175, 0.4376, 0.1318], ["O", 0.4076, 0.118, 0.5183], ["Nb", 0.4997, 0.7773, 0.804], ["O", 0.0584, 0.6294, 0.452], ["O", 0.6754, 0.3774, 0.2777], ["Mg", 0.1348, 0.4721, 0.9948], ["Mg", 0.6547, 0.2104, 0.235], ["O", 0.3427, 0.756, 0.8473], ["Nb", 0.0892, 0.2256, 0.4145], ["O", 0.7495, 0.9052, 0.0551], ["O", 0.6857, 0.768, 0.7553], ["O", 0.3853, 0.5101, 0.7437], ["O", 0.705, 0.9376, 0.3001], ["O", 0.647, 0.4642, 0.9672], ["Nb", 0.9723, 0.7397, 0.981], ["O", 0.9835, 0.083, 0.406], ["O", 0.2402, 0.2254, 0.3778], ["Nb", 0.3004, 0.3735, 0.8068], ["O", 0.7445, 0.5623, 0.1496], ["O", 0.5196, 0.9851, 0.1336], ["Nb", 0.9831, 0.0045, 0.565], ["O", 0.5712, 0.3725, 0.4935], ["O", 0.9097, 0.7429, 0.1309], ["O", 0.4896, 0.5416, 0.1603], ["O", 0.2534, 0.7736, 0.4299], ["O", 0.9633, 0.4913, 0.2523], ["Mg", 0.5377, 0.972, 0.3027], ["Nb", 0.2857, 0.833, 0.2907], ["O", 0.3481, 0.0478, 0.7312], ["O", 0.7427, 0.0824, 0.9302], ["Nb", 0.662, 0.4682, 0.4026], ["Mg", 0.5173, 0.6875, 0.241], ["Mg", 0.0123, 0.9403, 0.8147], ["O", 0.9023, 0.0393, 0.7028], ["Mg", 0.6442, 0.2065, 0.4899], ["Mg", 0.7616, 0.1276, 0.7583], ["Nb", 0.4474, 0.1463, 0.6591], ["O", 0.8014, 0.4989, 0.464], ["O", 0.3032, 0.9051, 0.0333], ["O", 0.8551, 0.3647, 0.0701], ["O", 0.0478, 0.2414, 0.2621], ["Mg", 0.468, 0.4474, 0.6088], ["O", 0.4061, 0.1126, 0.969], ["O", 0.1174, 0.3165, 0.0444], ["Mg", 0.251, 0.6104, 0.4729], ["Mg", 0.9963, 0.8185, 0.2863], ["O", 0.9533, 0.7779, 0.8165], ["O", 0.3196, 0.372, 0.1476], ["O", 0.8006, 0.1291, 0.1706], ["O", 0.1905, 0.4861, 0.8375], ["Mg", 0.2082, 0.2451, 0.1823], ["Mg", 0.1334, 0.9403, 0.0494], ["O", 0.0454, 0.3603, 0.4743], ["Mg", 0.7984, 0.7961, 0.4848], ["Mg", 0.6667, 0.6288, 0.0089], ["O", 0.5445, 0.6555, 0.8947], ["O", 0.5794, 0.6008, 0.3711], ["O", 0.5985, 0.2729, 0.0894], ["O", 0.353, 0.9798, 0.291], ["Nb", 0.3308, 0.5219, 0.182], ["O", 0.829, 0.9658, 0.4889], ["Nb", 0.8186, 0.6922, 0.7639], ["O", 0.2052, 0.2443, 0.8074], ["Mg", 0.7186, 0.3104, 0.9777], ["Mg", 0.437, 0.2712, 0.0571], ["O", 0.8392, 0.7559, 0.3306], ["O", 0.146, 0.8506, 0.2183], ["O", 0.7691, 0.288, 0.5931], ["O", 0.096, 0.1252, 0.5746], ["O", 0.9021, 0.733, 0.6097], ["Mg", 0.3249, 0.9695, 0.876], ["O", 0.9672, 0.9183, 0.9873], ["Mg", 0.9628, 0.4932, 0.418], ["Mg", 0.1346, 0.1717, 0.9539], ["O", 0.773, 0.2884, 0.8217], ["Mg", 0.61, 0.9844, 0.9937], ["O", 0.3936, 0.3005, 0.6752], ["Mg", 0.3897, 0.1508, 0.3559], ["O", 0.0747, 0.9034, 0.6536], ["O", 0.3586, 0.7282, 0.1908], ["O", 0.9076, 0.9521, 0.2136], ["O", 0.0261, 0.8653, 0.4522], ["Mg", 0.1858, 0.1012, 0.7184], ["O", 0.1964, 0.0913, 0.0974], ["O", 0.2719, 0.5388, 0.3251], ["Nb", 0.765, 0.819, 0.1996], ["O", 0.4708, 0.789, 0.644], ["O", 0.2485, 0.5791, 0.0563], ["O", 0.3794, 0.1794, 0.1912], ["O", 0.4165, 0.5899, 0.5257], ["Nb", 0.5134, 0.7177, 0.5005], ["O", 0.8295, 0.5354, 0.7219], ["O", 0.4897, 0.811, 0.37], ["Mg", 0.9757, 0.2612, 0.1148], ["O", 0.1813, 0.674, 0.6337], ["O", 0.6083, 0.134, 0.6618], ["Mg", 0.2649, 0.6257, 0.7669], ["O", 0.5574, 0.1339, 0.3528], ["O", 0.8107, 0.6687, 0.9253], ["O", 0.9689, 0.1389, 0.9983], ["Nb", 0.8349, 0.0471, 0.3381], ["O", 0.636, 0.7465, 0.1475], ["Nb", 0.8538, 0.0389, 0.0444], ["Nb", 0.3682, 0.0436, 0.1057], ["O", 0.4059, 0.367, 0.9215], ["O", 0.6017, 0.4388, 0.716]]}, "structure_after_r2scan": {"lattice_angstrom": [[11.724, -0.012, -0.058], [-0.012, 11.727, -0.051], [-0.058, -0.051, 11.742]], "sites_fractional": [["O", 0.1259, 0.7637, 0.9826], ["Mg", 0.5214, 0.4867, 0.8594], ["O", 0.5147, 0.9169, 0.8743], ["O", 0.66, 0.721, 0.5376], ["Mg", 0.2907, 0.7385, 0.02], ["O", 0.7697, 0.1809, 0.3772], ["Nb", 0.0573, 0.7471, 0.5636], ["Nb", 0.8887, 0.5168, 0.1216], ["Nb", 0.7495, 0.3892, 0.7063], ["O", 0.1532, 0.0163, 0.8668], ["O", 0.9984, 0.5697, 0.0063], ["Mg", 0.6192, 0.4386, 0.1302], ["O", 0.4097, 0.1091, 0.518], ["Nb", 0.5006, 0.7785, 0.8029], ["O", 0.0581, 0.6367, 0.4492], ["O", 0.6767, 0.3785, 0.2764], ["Mg", 0.1345, 0.4703, 0.9915], ["Mg", 0.6539, 0.2111, 0.2351], ["O", 0.342, 0.7583, 0.8471], ["Nb", 0.0897, 0.2283, 0.4171], ["O", 0.7511, 0.9022, 0.0541], ["O", 0.6832, 0.7709, 0.7577], ["O", 0.3834, 0.5074, 0.7408], ["O", 0.7049, 0.9372, 0.2985], ["O", 0.6471, 0.4635, 0.9649], ["Nb", 0.9732, 0.7378, 0.98], ["O", 0.9829, 0.0856, 0.4072], ["O", 0.2412, 0.2262, 0.3822], ["Nb", 0.2986, 0.3711, 0.8039], ["O", 0.7433, 0.565, 0.1491], ["O", 0.521, 0.9901, 0.1339], ["Nb", 0.983, 0.0053, 0.5642], ["O", 0.571, 0.3728, 0.4911], ["O", 0.9102, 0.7376, 0.1308], ["O", 0.4901, 0.5407, 0.159], ["O", 0.2608, 0.776, 0.4318], ["O", 0.966, 0.4959, 0.2512], ["Mg", 0.5385, 0.9729, 0.3029], ["Nb", 0.2887, 0.8329, 0.2915], ["O", 0.3478, 0.0442, 0.7323], ["O", 0.7431, 0.0793, 0.9318], ["Nb", 0.6624, 0.469, 0.4022], ["Mg", 0.518, 0.6874, 0.2403], ["Mg", 0.0118, 0.9395, 0.8151], ["O", 0.9031, 0.0376, 0.7041], ["Mg", 0.6447, 0.2068, 0.4906], ["Mg", 0.7612, 0.1227, 0.7616], ["Nb", 0.4469, 0.1418, 0.6592], ["O", 0.8024, 0.5029, 0.4622], ["O", 0.3034, 0.9051, 0.0362], ["O", 0.8551, 0.3687, 0.0707], ["O", 0.0474, 0.2429, 0.2642], ["Mg", 0.4666, 0.4442, 0.6066], ["O", 0.4012, 0.1146, 0.9695], ["O", 0.1175, 0.3162, 0.0459], ["Mg", 0.249, 0.6121, 0.4709], ["Mg", 0.9983, 0.8155, 0.2894], ["O", 0.9547, 0.7761, 0.8159], ["O", 0.319, 0.3724, 0.1468], ["O", 0.801, 0.1283, 0.1723], ["O", 0.1887, 0.4839, 0.8343], ["Mg", 0.2081, 0.2459, 0.185], ["Mg", 0.134, 0.9391, 0.0521], ["O", 0.0494, 0.3654, 0.4754], ["Mg", 0.7961, 0.7954, 0.4848], ["Mg", 0.6663, 0.6289, 0.0058], ["O", 0.5425, 0.6544, 0.8921], ["O", 0.5779, 0.6008, 0.3708], ["O", 0.5991, 0.2725, 0.0879], ["O", 0.3538, 0.981, 0.2897], ["Nb", 0.3309, 0.5231, 0.1797], ["O", 0.8294, 0.9663, 0.4884], ["Nb", 0.8163, 0.6932, 0.7621], ["O", 0.2035, 0.2417, 0.8079], ["Mg", 0.7193, 0.3104, 0.9768], ["Mg", 0.4363, 0.2727, 0.0566], ["O", 0.8393, 0.7566, 0.3309], ["O", 0.147, 0.8497, 0.2206], ["O", 0.7698, 0.2917, 0.5902], ["O", 0.0956, 0.1268, 0.5765], ["O", 0.9001, 0.7346, 0.6105], ["Mg", 0.3247, 0.964, 0.8762], ["O", 0.9676, 0.9168, 0.9887], ["Mg", 0.9639, 0.4973, 0.4174], ["Mg", 0.1352, 0.1704, 0.9557], ["O", 0.7744, 0.2846, 0.8217], ["Mg", 0.6113, 0.983, 0.9956], ["O", 0.3903, 0.2959, 0.6719], ["Mg", 0.3897, 0.1509, 0.3578], ["O", 0.0773, 0.9049, 0.6554], ["O", 0.3594, 0.7278, 0.1893], ["O", 0.9087, 0.9511, 0.2136], ["O", 0.0273, 0.8676, 0.4544], ["Mg", 0.1854, 0.0967, 0.7206], ["O", 0.1952, 0.0912, 0.1012], ["O", 0.2702, 0.5434, 0.3212], ["Nb", 0.7654, 0.8172, 0.1986], ["O", 0.4695, 0.7893, 0.6439], ["O", 0.25, 0.5781, 0.052], ["O", 0.3791, 0.182, 0.1934], ["O", 0.416, 0.5892, 0.525], ["Nb", 0.5109, 0.7179, 0.4991], ["O", 0.8272, 0.5361, 0.723], ["O", 0.4896, 0.8123, 0.3686], ["Mg", 0.9757, 0.2643, 0.1161], ["O", 0.1805, 0.673, 0.6343], ["O", 0.6086, 0.1336, 0.6636], ["Mg", 0.265, 0.6248, 0.7674], ["O", 0.5573, 0.1349, 0.3532], ["O", 0.8109, 0.6697, 0.9242], ["O", 0.9685, 0.1386, 1.0], ["Nb", 0.8352, 0.0478, 0.337], ["O", 0.6337, 0.7482, 0.1456], ["Nb", 0.8558, 0.0374, 0.0464], ["Nb", 0.3679, 0.0458, 0.1066], ["O", 0.4044, 0.3661, 0.9198], ["O", 0.6003, 0.4352, 0.7155]]}, "run_times": ["r²SCAN and HSE06 on the channel's crystal in our DFT code (4 atoms): 11 s on 16 vCPUs (Intel Xeon).", "melt, quench and vibrations of the glass with PET-MAD, 6 runs (117 atoms): 2,154 to 2,867 s each on 4 vCPUs (AMD EPYC).", "r²SCAN relaxation of the glass in our DFT code, 6 runs (117 atoms): 114 to 798 s each on 16 vCPUs (AMD EPYC, Intel Xeon).", "levels of the glass in our DFT code, once with HSE06 and twice with dielectric-dependent PBE0, 6 runs (117 atoms): 265 to 1,353 s each on 16 vCPUs (AMD EPYC, Intel Xeon).", "melt and quench of the insulator on the channel with PET-MAD, 10 runs (294 atoms): 858 to 2,534 s each on 16 vCPUs (AMD EPYC, Intel Xeon).", "r²SCAN relaxation of the stack in our DFT code, 10 runs (384 atoms): 367 to 1,174 s each on 16 vCPUs (AMD EPYC, Intel Xeon)."]}